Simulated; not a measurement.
{"formula": "Co2CrV3(PO4)6", "space_group": "P1", "property": "magnetic ground state among collinear orders", "method": {"name": "r²SCAN+U (U = 2.3 eV on Co, 1 eV on Cr and 1 eV on V)", "program": "dft", "known_error": "On oxides and halides with a U in our tests, it told rightly whether a magnet has a net moment or is an antiferromagnet in 158 of 184, missed measured ordered moments by 0.3 μB on average, and gave an order to 10 of 11 that really have none. Its competing phases and elements may have used any of our builds. Put on one zero, their energies agreed within 0.13 meV per atom in nine of ten, but about one magnetic run in fifty ended in another state."}, "notes": ["The moments are spins alone, and a site's is that within a sphere whose radius is about 0.4 of its atom's shortest bond.", "A label such as Co2 counts that element's sites, in the structure's order.", "In our tests on oxides, the gap in r²SCAN with a U missed measured ones by 0.5 eV on average, and was about as often too wide as too narrow.", "With a U, an order of the d orbitals can distort a crystal far more than it really does."], "caution": "Some of these results are doubtful; see the notes after them.", "values": {"magnetic_order": "ferromagnetic", "kind_of_order_is_decided_in_this_method": false, "net_moment_μB_per_formula_unit": 13.0, "magnetisation_T": 0.35, "site_moments_μB": {"Co2": 2.68, "Co1": 2.69, "Cr": 2.38, "V3": 0.84, "V1": 0.89, "V2": 1.45}, "list_of_orders": [{"order": "Co and V opposed to Cr (spins opposed in all of the Co2–Cr pairs at 2.86 Å, none of the Co2–V2 pairs at 2.87 Å and all of the Cr–V3 pairs at 4.42 Å)", "energy_meV_per_magnetic_atom": -0.4}, {"order": "parallel spins", "energy_meV_per_magnetic_atom": 0}, {"order": "spins opposed in all of the Co2–Cr pairs at 2.86 Å and all of the Co2–V2 pairs at 2.87 Å", "energy_meV_per_magnetic_atom": 0.5}, {"order": "Co opposed to Cr and V (spins opposed in all of the Co2–Cr pairs at 2.86 Å and all of the Co2–V2 pairs at 2.87 Å)", "energy_meV_per_magnetic_atom": 3.9}, {"order": "Co and Cr opposed to V (spins opposed in none of the Co2–Cr pairs at 2.86 Å and all of the Co2–V2 pairs at 2.87 Å)", "energy_meV_per_magnetic_atom": 4.2}]}, "structure": {"cell": {"a": 8.381, "b": 8.392, "c": 8.415, "alpha": 60.81, "beta": 60.95, "gamma": 60.89}, "sites": [["Co", "1a", 0, 0, 0], ["Co", "1a", 0.4988, 0.4998, 0.5009], ["Cr", "1a", 0.6392, 0.6405, 0.6405], ["V", "1a", 0.1438, 0.1434, 0.1432], ["V", "1a", 0.3571, 0.3606, 0.3603], ["V", "1a", 0.8562, 0.8569, 0.856], ["P", "1a", 0.0401, 0.4581, 0.752], ["P", "1a", 0.2498, 0.9581, 0.5438], ["P", "1a", 0.4574, 0.7504, 0.04], ["P", "1a", 0.5426, 0.2503, 0.9562], ["P", "1a", 0.7505, 0.0396, 0.457], ["P", "1a", 0.9556, 0.5438, 0.2509], ["O", "1a", 0.0008, 0.383, 0.1821], ["O", "1a", 0.0601, 0.2586, 0.9155], ["O", "1a", 0.0848, 0.9397, 0.7412], ["O", "1a", 0.1132, 0.5079, 0.3151], ["O", "1a", 0.1812, 0.0032, 0.3828], ["O", "1a", 0.2383, 0.4485, 0.5938], ["O", "1a", 0.2583, 0.9133, 0.0629], ["O", "1a", 0.3111, 0.1165, 0.5104], ["O", "1a", 0.3808, 0.1815, 0.9999], ["O", "1a", 0.4093, 0.7602, 0.5559], ["O", "1a", 0.4484, 0.589, 0.2375], ["O", "1a", 0.4912, 0.6905, 0.8819], ["O", "1a", 0.5069, 0.3093, 0.1152], ["O", "1a", 0.5529, 0.4108, 0.759], ["O", "1a", 0.5904, 0.2374, 0.4469], ["O", "1a", 0.6169, 0.8211, 0.997], ["O", "1a", 0.69, 0.8816, 0.4903], ["O", "1a", 0.7411, 0.086, 0.935], ["O", "1a", 0.7577, 0.555, 0.4104], ["O", "1a", 0.8209, 0.995, 0.6171], ["O", "1a", 0.8817, 0.4934, 0.6906], ["O", "1a", 0.915, 0.0605, 0.2591], ["O", "1a", 0.938, 0.7422, 0.0867], ["O", "1a", 0.9954, 0.6176, 0.8237]], "relaxed_in": "r²SCAN+U (U = 2.3 eV on Co, 1 eV on Cr and 1 eV on V)", "starting_structure": "a calculated one from the Materials Project"}, "ground_state": {"method": "r²SCAN+U", "program": "dft", "energy_above_hull_meV_per_atom": 10}, "notes_on_the_results": {"notes": ["By their coarse meshes of k-points, the list's energies can be several meV off.", "The crystal's structure is within 0.1 Å of space group R3.", "The crystal's relaxation began in space group R3 with 36 atoms in the primitive cell, and didn't keep that symmetry.", "The magnetic order is undecided, since the lowest states are too close to rank with confidence. One of them has a net moment of 7.0 μB per formula unit, and the values are for another.", "This is the lowest state found from 72 collinear starts. The list's distances and energies, per Co or Cr or V atom, are from rougher runs with fewer k-points, on the structure relaxed from parallel spins. The differences below zero are too small for those runs to tell, and the lowest had no final run. In the rougher runs, an opposed order at +2.8 meV per Co or Cr or V atom has a gap in r²SCAN+U that is 0.10 eV wider than parallel spins'. The list leaves out further states, from +0.6 up.", "The electrons with a U may settle in several states, and this is the lowest that a search found in this cell. The orbitals with a U have less symmetry than the starting structure, and the atoms were free to follow. A run that starts from free atoms' orbitals, with high parallel spins, ends instead in a metal. That lies 58 meV per atom above the lowest state that a search of the orbitals finds, with both on a starting guess that a learned potential had relaxed and DFT hadn't."]}}